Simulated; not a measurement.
{"formula": "K3HoSi2O7", "space_group": "P6_3/mcm", "property": "effective masses", "method": {"name": "r²SCAN without spin–orbit coupling or phonons, as the bare bands' conductivity masses, averaged over each edge's carriers at 300 K", "program": "Our DFT code and BoltzTraP2 26.3.1", "known_error": "We have no test with 4f electrons in the core, and in our tests against HSE06 with spin–orbit coupling, r²SCAN's mean masses were 8% off for the electrons of 12 semiconductors and 13% off for the holes of nine, which were mostly too light."}, "notes": ["A carrier's mass is the harmonic mean over directions.", "The distance to the next band is the least at one k-point, among the states within 0.1 eV of the edge.", "Real 4f levels, which are left out, can lie within the gap, and then take the place of a band edge.", "The remaining notes are on the crystal's structure and ground state.", "Ho is calculated as trivalent, with its 4f electrons held in the core, so their moment and levels are left out. Its PAW file is pslibrary's, regenerated with an added f projector that was set by agreement with VASP.", "The gap in r²SCAN is usually too narrow, but the 4f levels that are left out, above all Pr's and Tb's, can really lie inside a wide gap, and make the real one narrower still."], "values": {"electron_mass_mₑ": 0.58, "electron_masses_by_direction_mₑ": {"in the ab plane": 0.61, "along c": 0.51}, "electron_density_of_states_mass_mₑ": 0.57, "effective_density_of_conduction_states_at_300_K_per_cm3": 1.1e+19, "conduction_bottom_at": "Γ", "distance_to_the_next_conduction_band_eV": 0.54, "hole_mass_mₑ": 2.2, "hole_masses_by_direction_mₑ": {"in the ab plane": 1.6, "along c": 9.7}, "hole_density_of_states_mass_mₑ": 2.5, "effective_density_of_valence_states_at_300_K_per_cm3": 9.8e+19, "valence_top_at": "Γ", "distance_to_the_next_valence_band_eV": 0.0}, "structure": {"cell": {"a": 9.828, "c": 14.315}, "sites": [["K", "2b", 0, 0, 0], ["K", "4c", "1/3", "2/3", 0.25], ["K", "12k", 0.3319, 0, 0.0905], ["Ho", "2a", 0, 0, 0.25], ["Ho", "4d", "1/3", "2/3", 0], ["Si", "12k", 0.3419, 0, 0.6428], ["O", "6g", 0.5914, 0, 0.25], ["O", "12k", 0.1771, 0, 0.648], ["O", "24l", 0.1558, 0.4777, 0.5914]], "relaxed_in": "r²SCAN", "starting_structure": "a measured one from the Crystallography Open Database"}, "ground_state": {"method": "r²SCAN", "program": "our DFT code", "energy_above_hull_meV_per_atom": 0, "magnetic_order_without_4f_moments": "none"}, "run_times": {"this_property": ["Our DFT code, r²SCAN single point with band energies, 6 runs (78 atoms, 18 k-points): from 24 s (bands at 10 k-points) to 4.2 min (bands at 320 k-points) on 16 vCPUs, summing to 11 min.", "BoltzTraP2, band interpolation and Boltzmann transport (78 atoms, 13 bands, 166 irreducible k-points): 6 s on 4 vCPUs (Intel Xeon).", "Together these used 3.0 vCPU-hours."]}}